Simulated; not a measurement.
{"formula": "LaBN2", "space_group": "P-1", "property": "refractive index and optical absorption", "method": {"name": "r²SCAN by independent particles, moved to HSE06's gap, without excitons, local fields, phonons or spin–orbit coupling", "program": "dft", "known_error": "In our tests on 54 crystals with direct gaps over 1.2 eV, it missed the refractive index measured below the gap by 3% on average, while Abbe numbers were about a quarter too high, and absorption near the edge was often only half the measured."}, "notes": ["Local fields, which are strong in a molecule or a molecular ion, would lower the index most along its bonds, and can halve the birefringence. r²SCAN misplaces the f levels of La, so the transitions from or to them are unreliable.", "The onsets share the error of HSE06's gap. In our tests on 150 semiconductors to which it gave 1 to 4 eV, HSE06 missed the measured gap by 0.3 eV on average, and was up to about 1 eV too narrow in ionic ones.", "The remaining notes are on the crystal's structure and ground state.", "The gap in r²SCAN is typically 20 to 30% too narrow, by our tests."], "values": {"refractive_index_at_long_wavelengths": 2.4, "electronic_permittivity": 5.77, "refractive_index_at_589_nm": 2.51, "refractive_index_at_589_nm_by_polarisation": {"at 31° from b": 2.39, "at 13° from c": 2.56, "at 54° from a": 2.57}, "birefringence_at_long_wavelengths": 0.148, "birefringence_at_589_nm": 0.179, "abbe_number": 17, "onset_of_direct_absorption_at_1_per_μm_eV": 3.49, "onset_above_band_gap_eV": 0.24, "onset_of_direct_absorption_at_10_per_μm_eV": 3.85, "direct_absorption_at_589_nm_per_μm": 0, "efficiency_of_an_ideal_solar_cell_0.5_μm_thick_by_direct_absorption_percent": 1.2}, "structure": {"cell": {"a": 6.613, "b": 6.929, "c": 7.817, "alpha": 105.96, "beta": 90.6, "gamma": 115.9}, "sites": [["La", "2i", 0.0332, 0.2826, 0.0782], ["La", "2i", 0.0394, 0.2852, 0.5627], ["La", "2i", 0.4437, 0.1631, 0.7979], ["B", "2i", 0.2342, 0.0809, 0.2743], ["B", "2i", 0.3984, 0.7095, 0.8269], ["B", "2i", 0.3987, 0.7216, 0.5144], ["N", "2i", 0.0124, 0.0169, 0.7516], ["N", "2i", 0.2625, 0.5909, 0.3402], ["N", "2i", 0.2665, 0.5547, 0.9211], ["N", "2i", 0.2723, 0.715, 0.671], ["N", "2i", 0.3535, 0.14, 0.4558], ["N", "2i", 0.356, 0.1315, 0.1217]], "relaxed_in": "r²SCAN", "starting_structure": "a measured one from the Crystallography Open Database"}, "ground_state": {"method": "r²SCAN", "program": "dft", "energy_above_hull_meV_per_atom": 0, "magnetic_order": "none"}, "notes_on_the_results": {"notes": ["Every transition is moved up by 0.76 eV, which makes the least direct gap 3.41 eV, as in HSE06. The band gap in HSE06 is 3.25 eV, and without phonons nothing is absorbed between the two.", "The transition across r²SCAN's least direct gap, at Γ, is weak: its Kane energy 2|p|²/m is 0.02 eV, as a mean over polarisations. The first transition at that point whose mean Kane energy is 1 eV or more lies 1.14 eV higher.", "Some polarisation reaches 1 per μm at 3.46 eV, and at 3.64 eV all of them do, a spread of 0.18 eV.", "Up to 10 eV, the mean ε₂, smoothed, has peaks of 6.7 at 5.4 eV and 6.3 at 7.8 eV.", "The remaining notes are on the crystal's structure and ground state.", "An estimate puts this formula's other structure higher. It rests on a stored DFT result in the DFT code's r²SCAN+rVV10, shifted by a fit to the scale of the DFT code's r²SCAN. Only the shift depends on a structure that a learned potential relaxed."]}, "run_times": {"this_property": ["HSE06 single point with band energies (24 atoms, 48 k-points, bands at 3 k-points): 6.5 min on 16 vCPUs (Intel Xeon).", "r²SCAN single point with independent-particle optics, 2 runs (24 atoms, 60 k-points): 23 s (1 k-point for the optics, 109 empty bands) and 9.6 min (140 empty bands) on 16 vCPUs (AMD EPYC).", "Together these used 4.4 vCPU-hours."]}}